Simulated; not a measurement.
{"material": "amorphous SiO₂/largely crystalline HfO₂ with an oxide layer of 75% Sn and 25% Ca", "family": "dipole layers between amorphous silica and largely crystalline hafnia", "design": {"dopant": "Ca", "codopant": "Sn", "share": 75}, "added_cations_1e14_per_cm2": {"Ca": 1.81, "Sn": 5.44}, "method": "Learned potentials made this structure. NEP89 quenched the two films, and PET-MAD relaxed them, and then, with every mass set to 25 u, melted the middle of the stack at 5000 K, held it at 3200 K for 4.5 ps, cooled it to 1400 K in 9 ps and then to 100 K, and relaxed it. r²SCAN at 500 eV (PAW, Γ point, dipole correction) then relaxed it for up to 12 steps, towards 0.12 eV/Å. Atoms tagged 0 stayed where the potentials put them, and those tagged 2 moved as one body. The undoped stacks' and crystalline oxides' values were calculated beforehand in the DFT code, with the same PAW files. A threshold shift is the vacuum step of a blank, which is the same stack with a layer of HfO₂, less this stack's.", "check_against_measurements": "This method missed its check: for six elements, differences between mean shifts were 0.32 V off, where 0.25 was allowed and predicting no change gives 0.44. That supports a large change's direction, and not its size. The other quantities are unchecked. No measured shift was compared for Ca. No measured shift was compared for Sn.", "limits": "There is no silicon channel, gate metal or fixed charge, and the layer was put at the interface by hand. The potentials have no explicit long-range electrostatics. PET-MAD's energies favour large dipoles more than r²SCAN's do, so it probably exaggerates differences between layers. The slab's free faces can set its gap. The melt's height is fixed by an assumed volume for each oxide, which the added thickness mostly repeats.", "note": "This is one small glass. Its step scatters from glass to glass by 0.6 to 1.2 V, depending on the layer, so only the mean of many is a prediction. A state's shares are as the DFT code divides it among the atoms, and another division would give other shares.", "zero_of_the_shifts": "The blank only adds HfO₂ to HfO₂, which should shift nothing, yet its vacuum step lies 0.26 ± 0.05 V from that of the stack with no layer, for an unknown cause. So the zero of these shifts is unsure by about that much, and those from the blank were mostly more negative than the measured ones. This layer's mean shift is negative from the blank and positive from the stack with no layer, so the calculation doesn't show which way it moves a threshold.", "threshold_shift_of_all_cells_V": {"mean": -0.205, "standard_error": 0.081, "cells": 120, "mean_from_the_stack_with_no_layer": 0.043}, "r2SCAN": {"vacuum_step_hafnia_less_silica_eV": -2.315, "slab_gap_eV": 2.609, "highest_filled_state_shares": {"O": 0.96, "Si": 0.04, "Hf": 0.0, "Ca": 0.0, "Sn": 0.01}, "lowest_empty_state_shares": {"O": 0.59, "Si": 0.03, "Hf": 0.04, "Ca": 0.01, "Sn": 0.32}, "threshold_shift_V": 0.707, "largest_force_left_eV_per_angstrom": 0.107, "dopants": {"Ca": {"effective_coordination_number": 5.71, "oxygen_bond_angstrom": 2.327, "share_of_its_oxygens_on_Si": 0.38, "share_of_its_oxygens_on_Hf": 0.85}, "Sn": {"effective_coordination_number": 4.52, "oxygen_bond_angstrom": 1.988, "share_of_its_oxygens_on_Si": 0.75, "share_of_its_oxygens_on_Hf": 0.25}}, "Si_O_Si_bridges": 36, "oxygens_on_one_Si": 23, "O_O_bonds": 0}, "structure_from_the_learned_potentials": {"cell_angstrom": [10.5, 10.5, 29.0], "elements": "O O O Si O Si O Si O O O Si Si O Si O Si O O Si O O O Si Si O O O Si Si O Si O Si O Si O Si O Si O O Si O Si O O O O Si O O O O O O O O O O Si O Si O Si O O O O O Si O Hf Hf O Hf O O O O O O Hf O Hf Hf O Hf O Hf O O O O O Hf Hf Hf O O Hf O Hf O O O O Hf Hf O O O Hf O O O Hf O O Hf O O O Hf O O O O O O Hf O Hf O O O Hf O O Hf O O Hf O Ca O O Sn O O Ca O O Sn Sn Sn O O O Sn O O O Sn O O", "tags": "1110100110100011111010010000001110010101011001001011010100111100100011102221121221221211112211121112121211212121221211222122212121112122121212211111111111111111111111", "positions_angstrom": [[2.81, 5.654, 9.876], [4.812, 2.299, 12.377], [6.848, 10.464, 13.272], [3.048, 6.274, 8.418], [7.678, 5.281, 15.076], [3.704, 4.766, 5.953], [3.866, 1.414, 7.463], [7.99, 0.564, 14.26], [10.128, 5.809, 14.398], [5.513, 8.206, 5.338], [6.484, 4.413, 11.943], [8.765, 9.824, 6.271], [5.03, 0.634, 8.28], [2.208, 0.648, 5.514], [1.125, 2.058, 15.302], [2.133, 6.39, 13.234], [5.694, 7.395, 8.971], [9.501, 10.474, 11.666], [8.518, 1.494, 9.775], [8.962, 6.721, 6.462], [9.252, 7.572, 11.901], [8.94, 5.704, 7.742], [10.147, 10.12, 5.426], [3.627, 6.485, 12.72], [7.987, 1.631, 8.258], [7.657, 6.452, 5.492], [0.04, 3.918, 8.899], [5.44, 9.821, 7.389], [5.764, 9.775, 5.782], [8.961, 4.293, 8.538], [7.392, 0.498, 15.831], [9.093, 5.907, 15.601], [4.528, 0.456, 9.779], [3.611, 1.467, 5.863], [2.461, 5.691, 5.35], [6.392, 4.658, 10.325], [8.666, 0.412, 7.461], [9.858, 1.183, 10.606], [1.766, 6.825, 7.597], [1.071, 9.75, 9.167], [6.324, 6.992, 7.536], [0.892, 0.692, 16.257], [3.467, 4.312, 10.484], [6.371, 1.542, 8.33], [6.106, 6.777, 5.93], [0.593, 0.731, 9.651], [8.414, 3.063, 7.608], [5.112, 5.533, 5.527], [3.904, 4.778, 12.117], [1.471, 6.856, 5.988], [5.952, 8.694, 9.859], [10.453, 8.778, 9.921], [4.819, 0.511, 5.186], [5.313, 3.986, 14.303], [8.879, 8.308, 6.867], [4.947, 3.871, 9.959], [3.632, 4.993, 7.574], [3.628, 3.132, 5.54], [0.34, 5.129, 11.286], [7.847, 4.299, 9.74], [10.04, 8.94, 11.492], [6.07, 6.157, 9.936], [1.202, 9.896, 5.933], [1.726, 8.403, 5.453], [5.21, 3.793, 12.71], [1.096, 9.805, 7.537], [4.09, 7.516, 8.616], [7.354, 10.024, 5.454], [10.328, 2.58, 11.256], [2.212, 3.316, 10.479], [0.608, 3.771, 10.48], [10.402, 6.494, 5.72], [4.11, 9.426, 23.38], [9.367, 9.421, 23.392], [5.257, 0.672, 23.814], [2.887, 9.57, 19.681], [1.245, 5.969, 18.064], [0.331, 2.42, 21.995], [9.49, 9.575, 17.633], [5.583, 5.924, 21.995], [5.253, 4.175, 23.809], [9.388, 5.045, 16.937], [4.106, 5.922, 23.379], [8.113, 2.421, 21.809], [5.57, 0.7, 18.56], [1.448, 0.672, 22.277], [6.945, 4.152, 20.213], [2.677, 5.816, 19.644], [9.116, 7.419, 16.242], [0.365, 7.848, 17.495], [0.334, 9.422, 21.996], [8.108, 5.924, 21.808], [2.514, 2.908, 15.226], [4.326, 2.386, 17.883], [4.361, 9.505, 18.355], [1.443, 7.671, 22.273], [7.91, 9.121, 16.319], [2.938, 2.458, 19.656], [9.412, 4.262, 19.53], [2.817, 0.677, 23.752], [0.354, 0.691, 18.294], [0.01, 7.667, 23.807], [5.57, 4.327, 18.646], [5.253, 7.673, 23.81], [4.181, 0.853, 19.982], [6.805, 2.516, 18.201], [8.071, 0.673, 23.77], [8.258, 5.956, 19.686], [4.108, 2.422, 23.382], [6.369, 7.757, 16.043], [2.856, 5.919, 21.79], [9.469, 7.566, 19.234], [1.444, 4.17, 22.274], [2.862, 9.433, 21.792], [9.063, 9.774, 14.551], [5.588, 9.425, 22.0], [8.264, 2.418, 19.641], [6.997, 9.598, 18.118], [2.814, 4.174, 23.748], [9.365, 2.418, 23.391], [0.328, 5.92, 21.991], [4.812, 1.092, 15.284], [8.068, 7.673, 23.765], [6.698, 4.173, 22.291], [0.01, 4.169, 23.809], [6.954, 5.782, 18.229], [2.861, 2.42, 21.791], [4.279, 6.108, 18.608], [2.814, 7.674, 23.742], [6.894, 0.688, 20.124], [8.36, 9.342, 19.635], [1.05, 8.382, 15.719], [9.362, 5.919, 23.39], [7.034, 7.724, 20.189], [8.067, 4.172, 23.765], [8.117, 9.43, 21.809], [0.274, 4.011, 17.978], [0.014, 0.67, 23.812], [2.122, 7.694, 20.164], [6.703, 0.674, 22.294], [1.631, 0.705, 20.076], [5.587, 2.423, 22.001], [6.698, 7.674, 22.292], [1.554, 4.116, 20.063], [5.676, 7.709, 18.257], [3.99, 7.399, 11.506], [2.413, 9.21, 9.794], [4.31, 2.891, 15.86], [3.843, 9.896, 12.525], [1.585, 2.408, 18.14], [8.354, 2.919, 16.009], [1.434, 9.377, 18.297], [0.135, 3.178, 15.896], [5.012, 0.617, 13.382], [0.258, 6.496, 12.69], [0.614, 9.843, 14.482], [9.427, 0.571, 19.83], [8.516, 2.012, 14.029], [1.026, 1.194, 13.889], [5.857, 5.947, 15.294], [0.724, 8.799, 12.702], [9.494, 2.268, 18.004], [5.093, 4.603, 16.616], [4.157, 9.226, 10.671], [4.655, 6.63, 13.947], [4.094, 4.069, 19.969]]}, "structure_after_r2SCAN": {"cell_angstrom": [10.5, 10.5, 29.0], "elements": "O O O Si O Si O Si O O O Si Si O Si O Si O O Si O O O Si Si O O O Si Si O Si O Si O Si O Si O Si O O Si O Si O O O O Si O O O O O O O O O O Si O Si O Si O O O O O Si O Hf Hf O Hf O O O O O O Hf O Hf Hf O Hf O Hf O O O O O Hf Hf Hf O O Hf O Hf O O O O Hf Hf O O O Hf O O O Hf O O Hf O O O Hf O O O O O O Hf O Hf O O O Hf O O Hf O O Hf O Ca O O Sn O O Ca O O Sn Sn Sn O O O Sn O O O Sn O O", "tags": "1110100110100011111010010000001110010101011001001011010100111100100011102221121221221211112211121112121211212121221211222122212121112122121212211111111111111111111111", "positions_angstrom": [[2.805, 5.636, 9.867], [4.802, 2.304, 12.324], [6.859, 10.485, 13.182], [3.048, 6.274, 8.418], [7.674, 5.332, 14.972], [3.704, 4.766, 5.953], [3.866, 1.414, 7.463], [8.014, 0.599, 14.145], [10.142, 5.844, 14.354], [5.513, 8.206, 5.338], [6.492, 4.417, 11.917], [8.765, 9.824, 6.271], [5.03, 0.634, 8.28], [2.208, 0.648, 5.514], [1.124, 2.103, 15.21], [2.129, 6.371, 13.202], [5.699, 7.396, 8.966], [9.497, 10.474, 11.656], [8.504, 1.5, 9.781], [8.962, 6.721, 6.462], [9.247, 7.57, 11.88], [8.94, 5.704, 7.742], [10.147, 10.12, 5.426], [3.618, 6.469, 12.673], [7.987, 1.631, 8.258], [7.657, 6.452, 5.492], [0.04, 3.918, 8.899], [5.44, 9.821, 7.389], [5.764, 9.775, 5.782], [8.961, 4.293, 8.538], [7.408, 0.557, 15.715], [9.077, 5.953, 15.523], [4.526, 0.443, 9.779], [3.611, 1.467, 5.863], [2.461, 5.691, 5.35], [6.394, 4.652, 10.299], [8.666, 0.412, 7.461], [9.849, 1.189, 10.599], [1.766, 6.825, 7.597], [1.055, 9.755, 9.154], [6.324, 6.992, 7.536], [0.857, 0.735, 16.157], [3.466, 4.293, 10.457], [6.371, 1.542, 8.33], [6.106, 6.777, 5.93], [0.574, 0.735, 9.64], [8.414, 3.063, 7.608], [5.112, 5.533, 5.527], [3.904, 4.77, 12.086], [1.471, 6.856, 5.988], [5.959, 8.682, 9.874], [10.425, 8.783, 9.885], [4.819, 0.511, 5.186], [5.347, 3.975, 14.256], [8.879, 8.308, 6.867], [4.948, 3.857, 9.938], [3.632, 4.993, 7.574], [3.628, 3.132, 5.54], [0.354, 5.128, 11.262], [7.858, 4.298, 9.743], [10.023, 8.937, 11.452], [6.061, 6.147, 9.92], [1.202, 9.896, 5.933], [1.726, 8.403, 5.453], [5.216, 3.792, 12.663], [1.096, 9.805, 7.537], [4.09, 7.516, 8.616], [7.354, 10.024, 5.454], [10.33, 2.578, 11.254], [2.213, 3.299, 10.471], [0.611, 3.761, 10.468], [10.402, 6.494, 5.72], [4.086, 9.472, 23.274], [9.343, 9.467, 23.286], [5.233, 0.718, 23.708], [2.854, 9.614, 19.579], [1.22, 6.008, 17.964], [0.307, 2.466, 21.89], [9.461, 9.61, 17.544], [5.558, 5.97, 21.889], [5.229, 4.221, 23.703], [9.348, 5.082, 16.857], [4.082, 5.968, 23.274], [8.089, 2.467, 21.703], [5.536, 0.737, 18.468], [1.424, 0.718, 22.172], [6.91, 4.201, 20.11], [2.641, 5.861, 19.539], [9.101, 7.463, 16.161], [0.351, 7.89, 17.392], [0.31, 9.468, 21.891], [8.084, 5.97, 21.702], [2.511, 2.956, 15.166], [4.295, 2.415, 17.783], [4.332, 9.541, 18.269], [1.419, 7.717, 22.168], [7.897, 9.173, 16.213], [2.908, 2.498, 19.55], [9.38, 4.302, 19.428], [2.793, 0.723, 23.647], [0.319, 0.734, 18.191], [-0.014, 7.713, 23.701], [5.537, 4.374, 18.554], [5.228, 7.719, 23.705], [4.154, 0.894, 19.886], [6.775, 2.562, 18.1], [8.047, 0.719, 23.665], [8.232, 5.998, 19.577], [4.083, 2.468, 23.276], [6.367, 7.793, 15.942], [2.832, 5.965, 21.685], [9.439, 7.604, 19.136], [1.42, 4.216, 22.169], [2.838, 9.479, 21.686], [9.08, 9.81, 14.463], [5.564, 9.471, 21.894], [8.233, 2.464, 19.53], [6.97, 9.648, 18.004], [2.789, 4.22, 23.642], [9.341, 2.464, 23.286], [0.304, 5.966, 21.886], [4.786, 1.104, 15.212], [8.044, 7.719, 23.659], [6.674, 4.219, 22.185], [-0.014, 4.215, 23.704], [6.925, 5.824, 18.126], [2.836, 2.466, 21.685], [4.254, 6.163, 18.532], [2.79, 7.72, 23.637], [6.862, 0.73, 20.019], [8.33, 9.386, 19.528], [1.056, 8.435, 15.638], [9.338, 5.965, 23.285], [7.006, 7.771, 20.08], [8.043, 4.218, 23.659], [8.093, 9.476, 21.704], [0.25, 4.052, 17.874], [-0.01, 0.716, 23.706], [2.087, 7.74, 20.059], [6.678, 0.72, 22.189], [1.603, 0.75, 19.974], [5.563, 2.469, 21.895], [6.673, 7.72, 22.186], [1.527, 4.157, 19.959], [5.648, 7.754, 18.144], [3.966, 7.384, 11.46], [2.385, 9.217, 9.812], [4.312, 2.911, 15.772], [3.858, 9.858, 12.526], [1.555, 2.444, 18.036], [8.342, 2.958, 15.88], [1.408, 9.424, 18.196], [0.128, 3.222, 15.804], [5.022, 0.626, 13.31], [0.268, 6.502, 12.639], [0.625, 9.883, 14.386], [9.394, 0.615, 19.73], [8.545, 2.045, 13.912], [1.059, 1.23, 13.8], [5.859, 5.975, 15.226], [0.735, 8.799, 12.64], [9.463, 2.311, 17.9], [5.052, 4.652, 16.538], [4.145, 9.208, 10.645], [4.65, 6.63, 13.893], [4.059, 4.109, 19.865]]}, "run_times": ["melt and quench of 2 cells with the learned potential PET-MAD, 64 runs (166 atoms): 2,030 to 5,473 s each on 4 vCPUs (AMD EPYC, Intel Xeon).", "r²SCAN relaxation, 126 runs (166 atoms): 122 to 878 s each on 16 vCPUs (AMD EPYC, Intel Xeon).", "HSE06 single point, 4 runs (166 atoms): 543 to 712 s each on 16 vCPUs (AMD EPYC, Intel Xeon)."]}